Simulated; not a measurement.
{"formula": "BaSn4Te5", "space_group": "Immm", "property": "orbital make-up of the electronic states", "method": {"name": "r²SCAN+rVV10, with Löwdin's projections of the states", "program": "our DFT code", "known_error": "In our tests on 61 crystals, our DFT code and VASP agreed within 0.05 eV on a centre and 1 point on a share nine times in ten, but another choice of orbitals often changes a share by 10 to 60% of itself, and typically moves a centre by 0.1 eV, or by 0.3 for an early metal's d and 0.7 for a metal's p."}, "notes": ["Our DFT code projects the states on free atoms' orbitals, made orthogonal by Löwdin's method, and our own script averages over energy, so counts and shares are approximate.", "A shell's centre is the mean energy of the middle 80% of its filled states, over all its element's atoms, and its marks are the means around their 10% and 90% points. Its count includes its share of the bonds, so a formally empty shell has one too.", "Energies are from the valence-band top, and states are counted down to −17 eV. A shell may have gaps between its marks, so its centre is a mean and needn't be a level. Weight in a distant band can pull a mark far out, and the centre too.", "The shares of the highest filled and the lowest empty state are means over any states that are degenerate with them. Those within 0.3 eV can differ, since a flatter band nearby can outweigh that state.", "The rest of the states lies in shells that aren't named, such as most elements' outer s, or in no orbital, as between the atoms. Most metals' empty p shells aren't projected on, so their neighbours' counts and shares take in part of that weight.", "The empty d shell of Ba is projected on for the shares, and not for the counts.", "The d shell of Ba is wide enough to take in part of the neighbours' states, so its weight in the filled states can be too high.", "These states are calculated without spin–orbit coupling, which would split Ba 5p, Sn 5p and Te 5p.", "The remaining notes are on the crystal's structure and ground state.", "Without spin–orbit coupling, a narrow gap in r²SCAN+rVV10 of a compound of Sb, Te, Hg or Tl can be too wide as well as too narrow.", "With spin–orbit coupling a gap in r²SCAN+rVV10 is usually too narrow, so it needn't be nearer the real one than the gap without."], "structure": {"cell": {"a": 4.562, "b": 6.501, "c": 23.077}, "sites": [["Ba", "2a", 0, 0, 0], ["Sn", "4i", 0, 0, 0.2038], ["Sn", "4i", 0, 0, 0.3976], ["Te", "2d", 0.5, 0, 0.5], ["Te", "4j", 0.5, 0, 0.1108], ["Te", "4j", 0.5, 0, 0.3025]], "relaxed_in": "r²SCAN+rVV10", "starting_structure": "a calculated one from the Alexandria database"}, "values": {"filled_shells": {"Ba 5p": {"electrons_per_atom": 6.0, "centre_eV": -13.63, "lower_mark_eV": -13.8, "upper_mark_eV": -12.5}, "Sn 5s": {"electrons_per_atom": 1.9, "centre_eV": -6.25, "lower_mark_eV": -8.9, "upper_mark_eV": -1.0}, "Sn 5p": {"electrons_per_atom": 1.9, "centre_eV": null, "lower_mark_eV": null, "upper_mark_eV": -1.5}, "Te 5s": {"electrons_per_atom": 1.8, "centre_eV": -11.19, "lower_mark_eV": -12.1, "upper_mark_eV": -8.3}, "Te 5p": {"electrons_per_atom": 4.6, "centre_eV": -2.56, "lower_mark_eV": -5.6, "upper_mark_eV": -0.9}}, "shares_within_0.3_eV_of_the_valence_band_top_percent": {"Te 5p": 52, "Sn 5s": 29, "Sn 5p": 9, "Ba 5d": 6, "Te 5s": 1, "the rest": 3}, "shares_within_0.3_eV_of_the_conduction_band_bottom_percent": {"Sn 5p": 81, "Te 5s": 10, "Te 5p": 4, "Sn 5s": 1, "Ba 5d": 1, "the rest": 4}, "shares_of_the_highest_filled_state_percent": {"Te 5p": 52, "Sn 5s": 34, "Ba 5d": 8, "Sn 5p": 3, "Te 5s": 1, "the rest": 2}, "shares_of_the_lowest_empty_state_percent": {"Sn 5p": 84, "Te 5s": 12, "the rest": 4}}, "ground_state": {"method": "r²SCAN+rVV10", "program": "our DFT code", "energy_above_hull_meV_per_atom": 51, "magnetic_order": "none"}, "notes_on_the_results": {"notes": ["Part of Sn 5p lies far down, among the s bands, which pull its lower mark down to −10.1 eV, and can pull its centre too, which comes out at −3.67 eV, so neither is given as a value.", "The highest energy at which Ba 5p holds most of the states is −13.37 eV, and the next band begins 0.90 eV above that."]}, "run_times": {"this_property": ["Our DFT code, r²SCAN+rVV10 single point with density of states, 2 runs (10 atoms, 7×7×7 k-mesh, 13×13×13 k-mesh for the density of states): 53 to 58 s each on 16 vCPUs (AMD EPYC).", "Of these, the runs added for the analysis of the shells (methods run: r²SCAN+rVV10) used 15 vCPU-minutes.", "Of these, the runs added for the analysis of the band edges (methods run: r²SCAN+rVV10) used 14 vCPU-minutes.", "A calculation may also rest on runs that weren't added for it."]}}